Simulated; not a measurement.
{"formula": "AgAlSe2", "space_group": "P3m1", "property": "orbital make-up of the electronic states", "method": {"name": "r²SCAN, with Löwdin's projections of the states", "program": "our DFT code", "known_error": "In our tests on 61 crystals, our DFT code and VASP agreed within 0.05 eV on a centre and 1 point on a share nine times in ten, but another choice of orbitals often changes a share by 10 to 60% of itself, and typically moves a centre by 0.1 eV, or by 0.3 for an early metal's d and 0.7 for a metal's p."}, "notes": ["Our DFT code projects the states on free atoms' orbitals, made orthogonal by Löwdin's method, and our own script averages over energy, so counts and shares are approximate.", "A shell's centre is the mean energy of the middle 80% of its filled states, over all its element's atoms, and its marks are the means around their 10% and 90% points. Its count includes its share of the bonds, so a formally empty shell has one too.", "Energies are from the valence-band top, and states are counted down to −12 eV, or −17 for Al 3p and Se 4p. A shell may have gaps between its marks, so its centre is a mean and needn't be a level. Weight in a distant band can pull a mark far out, and the centre too.", "The shares of the highest filled and the lowest empty state are means over any states that are degenerate with them. Those within 0.3 eV can differ, since a flatter band nearby can outweigh that state.", "These states are calculated without spin–orbit coupling, which would split Se 4p.", "The remaining notes are on the crystal's structure and ground state.", "r²SCAN puts Cu's and Ag's filled d levels too high, so such a compound's gap is typically 0.6 to 1.1 eV too narrow, and can close."], "caution": "Some of these results are doubtful; see the notes after them.", "structure": {"cell": {"a": 3.724, "c": 7.131}, "sites": [["Ag", "1a", 0, 0, 0], ["Al", "1b", "1/3", "2/3", 0.4596], ["Se", "1a", 0, 0, 0.6438], ["Se", "1c", "2/3", "1/3", 0.2499]], "relaxed_in": "r²SCAN", "starting_structure": "a calculated one from the Alexandria database"}, "values": {"filled_shells": {"Ag 4d": {"electrons_per_atom": 9.9, "centre_eV": -3.33, "lower_mark_eV": -4.3, "upper_mark_eV": -1.9}, "Al 3p": {"electrons_per_atom": 1.7, "centre_eV": null, "lower_mark_eV": null, "upper_mark_eV": -1.4}, "Se 4p": {"electrons_per_atom": 4.7, "centre_eV": -2.74, "lower_mark_eV": -5.6, "upper_mark_eV": -0.6}}, "shares_within_0.3_eV_of_the_valence_band_top_percent": {"Se 4p": 82, "Ag 4d": 11, "Al 3p": 5, "the rest": 2}, "shares_within_0.3_eV_of_the_conduction_band_bottom_percent": {"Se 4p": 18, "Al 3p": 5, "Ag 4d": 1, "the rest": 75}, "shares_of_the_highest_filled_state_percent": {"Se 4p": 85, "Ag 4d": 10, "Al 3p": 4, "the rest": 1}, "shares_of_the_lowest_empty_state_percent": {"Ag 4d": 3, "Al 3p": 1, "Se 4p": 1, "the rest": 96}}, "ground_state": {"method": "r²SCAN", "program": "our DFT code", "energy_above_hull_meV_per_atom": 96, "magnetic_order": "none"}, "notes_on_the_results": {"notes": ["Part of Al 3p lies far down, among the s bands, which pull its lower mark down to −13.3 eV, and can pull its centre too, which comes out at −6.31 eV, so neither is given as a value.", "The rest of the states lies in shells that aren't named, such as most elements' outer s, or in no orbital, as between the atoms. At the conduction-band bottom it is so large that the named shells are a poor description. Most metals' empty p shells aren't projected on, so their neighbours' counts and shares take in part of that weight.", "The remaining notes are on the crystal's structure and ground state.", "The crystal lies 96 meV per atom above another structure of this formula, a measured one (COD 1509160) in space group I-42d."]}, "run_times": {"this_property": ["Our DFT code, r²SCAN single point with density of states (4 atoms, 256 k-points, 2,312-point k-mesh for the density of states): 18 s on 4 vCPUs (AMD EPYC)."]}}